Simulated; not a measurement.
{"series": "CHC(C)O* → CC(C)O* + H*, on the clean faces of conductors", "what_changes": "the face", "about": "These values are gathered from the members' own records, and the series may have further members that aren't given here. A pair of members is compared in the methods that have both. The methods disagree on it if two put it in opposite orders, each by more than any stated margin, and it's otherwise too close to tell if one is within that margin. Signs are counted likewise. A percentage is null where the mean size is within the margin. Agreement between methods doesn't show that they're right.", "quantities": [{"quantity": "the reaction's energy, in eV", "methods_and_checks": ["Plane-wave PAW DFT. rev-vdW-DF2 made the structures and vibrations, from starts that learned potentials proposed, and r²SCAN+rVV10, optB88-vdW and RPBE are single points on those structures. optB88-vdW is close kin to rev-vdW-DF2, so their agreement shows little, and RPBE has no dispersion, so it binds large fragments too weakly. A star marks what is adsorbed. Each fragment is alone in its cell on a clean face, where a film that grows is crowded and rough. Energies are electronic, with no zero-point energy unless they say so. Against 9 binding energies of H, O and small molecules on Ru, Rh and Ir, derived from measurements, the mean absolute error was 0.33 eV (29% of the mean size) in rev-vdW-DF2, 0.49 (43%) in r²SCAN+rVV10, 0.33 (29%) in optB88-vdW and 0.29 (25%) in RPBE. In rev-vdW-DF2, all of them were too strong. RPBE's error is mostly that of NH₃ and two alkanes, which it binds too weakly or not at all. In rev-vdW-DF2, 7 differences between them of over 0.2 eV (0.61 on average) were 25% off, and 100% had the right sign. So rev-vdW-DF2 missed our pass mark (0.2 eV and 25%, with differences under 50% off and 85% right in sign). Trends between faces are barely tested. No measured case had a halogen, a precursor or a large ligand, or was on Mo or a compound."], "members": [{"member": "Mo(111)", "rev-vdW-DF2": 0.38, "r²SCAN+rVV10": 0.3, "optB88-vdW": 0.39, "RPBE": 0.46}, {"member": "Mo(321)", "rev-vdW-DF2": -0.02, "r²SCAN+rVV10": -0.07, "optB88-vdW": 0.04, "RPBE": -0.01}, {"member": "Ru(10-15)", "rev-vdW-DF2": 0.02, "r²SCAN+rVV10": -0.03, "optB88-vdW": 0.08, "RPBE": 0.03}], "agreement": {"margin": 0.05, "all methods but RPBE": {"on_each_member's_sign": {"agree": 1, "disagree": 0, "too_close_to_tell": 2}, "on_each_pair's_order": {"agree": 2, "disagree": 0, "too_close_to_tell": 1}}, "all methods": {"on_each_member's_sign": {"agree": 1, "disagree": 0, "too_close_to_tell": 2}, "on_each_pair's_order": {"agree": 2, "disagree": 0, "too_close_to_tell": 1}}, "r²SCAN+rVV10 against rev-vdW-DF2": {"on_each_member's_sign": {"agree": 1, "disagree": 0, "too_close_to_tell": 2}, "on_each_pair's_order": {"agree": 2, "disagree": 0, "too_close_to_tell": 1}, "mean_difference": -0.06, "mean_absolute_difference_as_percent_of_the_mean_size": 42.9, "mean_absolute_difference_in_changes_between_members_as_percent_of_their_mean_size": 7.5}, "optB88-vdW against rev-vdW-DF2": {"on_each_member's_sign": {"agree": 1, "disagree": 0, "too_close_to_tell": 2}, "on_each_pair's_order": {"agree": 2, "disagree": 0, "too_close_to_tell": 1}, "mean_difference": 0.0433, "mean_absolute_difference_as_percent_of_the_mean_size": 31.0, "mean_absolute_difference_in_changes_between_members_as_percent_of_their_mean_size": 12.5}, "RPBE against rev-vdW-DF2": {"on_each_member's_sign": {"agree": 1, "disagree": 0, "too_close_to_tell": 2}, "on_each_pair's_order": {"agree": 2, "disagree": 0, "too_close_to_tell": 1}, "mean_difference": 0.0333, "mean_absolute_difference_as_percent_of_the_mean_size": 23.8, "mean_absolute_difference_in_changes_between_members_as_percent_of_their_mean_size": 17.5}}}, {"quantity": "the barrier, as the rise from the reactants to the highest of them, the top and the products, in eV", "methods_and_checks": ["Plane-wave PAW DFT. rev-vdW-DF2 made the structures and vibrations, from starts that learned potentials proposed, and r²SCAN+rVV10, optB88-vdW and RPBE are single points on those structures. optB88-vdW is close kin to rev-vdW-DF2, so their agreement shows little, and RPBE has no dispersion, so it binds large fragments too weakly. A star marks what is adsorbed. Each fragment is alone in its cell on a clean face, where a film that grows is crowded and rough. Energies are electronic, with no zero-point energy unless they say so. Against 15 barriers of small molecules on Ru, Rh, Ir and NiAl, derived from measurements (three are those of functionals that match molecular beams, one of them RPBE), the mean absolute error was 0.41 eV (46% of the mean size) in rev-vdW-DF2, 0.50 (55%) in r²SCAN+rVV10, 0.35 (39%) in optB88-vdW and 0.16 (18%) in RPBE. On average rev-vdW-DF2 put the 7 from the gas 0.56 eV (77%) too low, the 5 splittings on the surface 0.29 eV (31%) too low and the 3 recombinations 0.28 eV (22%) too high. In rev-vdW-DF2, 29 differences between them of over 0.2 eV (0.87 on average) were 58% off, and 86% had the right sign. So rev-vdW-DF2 missed our pass mark (0.2 eV and 25%, with differences under 50% off and 85% right in sign). RPBE met it. Trends between faces are barely tested. No measured case had a halogen, a precursor or a large ligand, or was on Mo or a silicide."], "members": [{"member": "Mo(111)", "rev-vdW-DF2": 1.23, "r²SCAN+rVV10": 1.25, "optB88-vdW": 1.27, "RPBE": 1.36}, {"member": "Mo(321)", "rev-vdW-DF2": 0.95, "r²SCAN+rVV10": 0.97, "optB88-vdW": 1.05, "RPBE": 1.02}, {"member": "Ru(10-15)", "rev-vdW-DF2": 0.68, "r²SCAN+rVV10": 0.71, "optB88-vdW": 0.75, "RPBE": 0.64}], "agreement": {"margin": 0.05, "all methods but RPBE": {"on_each_member's_sign": {"agree": 3, "disagree": 0}, "on_each_pair's_order": {"agree": 3, "disagree": 0}}, "all methods": {"on_each_member's_sign": {"agree": 3, "disagree": 0}, "on_each_pair's_order": {"agree": 3, "disagree": 0}}, "r²SCAN+rVV10 against rev-vdW-DF2": {"on_each_member's_sign": {"agree": 3, "disagree": 0}, "on_each_pair's_order": {"agree": 3, "disagree": 0}, "mean_difference": 0.0233, "mean_absolute_difference_as_percent_of_the_mean_size": 2.4, "mean_absolute_difference_in_changes_between_members_as_percent_of_their_mean_size": 1.8}, "optB88-vdW against rev-vdW-DF2": {"on_each_member's_sign": {"agree": 3, "disagree": 0}, "on_each_pair's_order": {"agree": 3, "disagree": 0}, "mean_difference": 0.07, "mean_absolute_difference_as_percent_of_the_mean_size": 7.3, "mean_absolute_difference_in_changes_between_members_as_percent_of_their_mean_size": 10.9}, "RPBE against rev-vdW-DF2": {"on_each_member's_sign": {"agree": 3, "disagree": 0}, "on_each_pair's_order": {"agree": 3, "disagree": 0}, "mean_difference": 0.0533, "mean_absolute_difference_as_percent_of_the_mean_size": 8.4, "mean_absolute_difference_in_changes_between_members_as_percent_of_their_mean_size": 30.9}}}]}